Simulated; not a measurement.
{"formula": "La2NiPd3Ge4", "space_group": "P-4m2", "property": "plasma frequency and Fermi velocity", "method": {"name": "r²SCAN", "program": "The DFT code and BoltzTraP2 26.3.1", "known_error": "In our tests on 28 metals, its plasma frequencies missed the measured ones by 13% in the median and were mostly too high, most of all in the magnets Fe and FeSn, at 1.7 and 2.6 times the measured."}, "notes": ["BoltzTraP2 interpolated the bands from 276 irreducible k-points. The sums over the Fermi surface are at 300 K, without spin–orbit coupling. The plasma frequency is Drude's, unscreened. All electrons are taken to have one mean free path λ, which isn't calculated. Correlations that make electrons heavier are left out."], "structure": {"cell": {"a": 4.353, "c": 10.029}, "sites": [["La", "2g", 0, 0.5, 0.248], ["Ni", "1a", 0, 0, 0], ["Pd", "1b", 0.5, 0.5, 0], ["Pd", "2g", 0, 0.5, 0.6289], ["Ge", "1c", 0.5, 0.5, 0.5], ["Ge", "1d", 0, 0, 0.5], ["Ge", "2g", 0, 0.5, 0.8801]], "relaxed_in": "r²SCAN", "starting_structure": "a calculated one from the Alexandria database"}, "values": {"plasma_frequency_eV": 4.47, "rms_fermi_velocity_1e5_m_per_s": 4.91, "resistivity_times_mean_free_path_1e-16_ohm_m2": 12.8, "lowest_plasma_frequency_eV": 2.97, "highest_plasma_frequency_eV": 5.06, "resistivity_times_mean_free_path_along_best_axis_1e-16_ohm_m2": 10.0, "resistivity_times_mean_free_path_along_worst_axis_1e-16_ohm_m2": 29.5}, "ground_state": {"method": "r²SCAN", "program": "dft", "energy_above_hull_meV_per_atom": 37, "magnetic_order": "none"}, "notes_on_the_results": {"notes": ["The plasma frequency is 5.06 eV in the ab plane and 2.97 along c, with a root mean square of 4.47. On their own k-mesh, these sums have 0.60 states per eV and atom at the Fermi level.", "The resistivity times λ is 10.0 × 10⁻¹⁶ Ω m² in the ab plane and 29.5 along c, with a harmonic mean of 12.8."]}, "run_times": {"this_property": ["r²SCAN single point with band energies (10 atoms, 256 k-points, bands at 50 k-points): 28 s on 4 vCPUs (AMD EPYC).", "r²SCAN single point with band energies, 4 runs (10 atoms, 256 k-points): from 15 s (bands at 126 k-points) to 32 s (bands at 320 k-points) on 16 vCPUs (AMD EPYC), summing to 1.8 min.", "BoltzTraP2, band interpolation and Boltzmann transport, 3 runs (10 atoms, 7 bands): from 5 s (50 irreducible k-points) to 7 s (276 irreducible k-points) on 4 vCPUs (AMD EPYC), summing to 18 s.", "Together these used 31 vCPU-minutes."]}}